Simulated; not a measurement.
{"formula": "PbBiO2Cl", "space_group": "Cmcm", "property": "spin–orbit splittings at the band edges", "method": {"name": "r²SCAN with spin–orbit coupling", "program": "dft", "known_error": "In our tests on 11 semiconductors with no atom heavier than tellurium, r²SCAN's split-off energies were typically 5% under the measured ones (in Carrier and Wei, arXiv:cond-mat/0403409), while its gaps are usually too narrow, and its spin splittings have had only one test against measurement (Sakano et al., arXiv:1205.3005)."}, "notes": ["The bands, and so the gap, were made self-consistent with spin–orbit coupling, with no atom moved.", "The crystal has an inversion, which with time reversal keeps every level twofold, so no band's spins are split.", "Coordinates of k are in the reciprocal axes of the conventional cell.", "The remaining notes are on the crystal's structure and ground state.", "With spin–orbit coupling a gap in r²SCAN is usually too narrow, so it needn't be nearer the real one than the gap without."], "values": {"r²SCAN_gap_without_the_coupling_eV": 2.57, "r²SCAN_gap_with_the_coupling_eV": 2.38, "valence_top_at": "near k = (0.58, 0, 0.42)", "conduction_bottom_at": "Γ", "valence_spin_splitting_meV": 0, "valence_spin_splitting_coefficient_α_eV_Å": 0, "conduction_spin_splitting_meV": 0, "conduction_spin_splitting_coefficient_α_eV_Å": 0}, "measured": ["Measured: optical gap 2.45 eV (at an unstated temperature, by diffuse reflectance, on a powder)."], "structure": {"cell": {"a": 5.649, "b": 12.501, "c": 5.592}, "sites": [["Pb", "4c", 0, 0.1064, 0.25], ["Bi", "4c", 0, 0.4118, 0.25], ["O", "8e", 0.2634, 0, 0], ["Cl", "4c", 0, 0.7549, 0.25]], "relaxed_in": "r²SCAN", "starting_structure": "a measured one from the Crystallography Open Database"}, "ground_state": {"method": "r²SCAN", "program": "dft", "energy_above_hull_meV_per_atom": 0, "magnetic_order": "none"}, "notes_on_the_results": {"notes": ["Without the coupling, neither edge is a threefold level that lies clear of the other bands, so no split-off energy is given.", "The remaining notes are on the crystal's structure and ground state.", "Without spin–orbit coupling, a wide gap in r²SCAN of an oxide of Bi is typically within about 10% of the measured edge of absorption."]}, "run_times": {"this_property": ["r²SCAN+SOC single point with band energies (10 atoms, 48 k-points, with a search for the band edges over many further k-points): 8 s on 16 vCPUs (AMD EPYC)."]}}